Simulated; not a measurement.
{"title": "HF splitting its H–F bond, from starts over Si and NH, on bare β-Si₃N₄(0001) (after 1 HF)", "sort": "an anion's further protonation", "process": "chemical etching, by neutral molecules or atoms in a vacuum, with no ions, light or solvent", "equation": "*NH + HF(g) → F (on 1 Si) + *NH–H", "notation": "A star marks an atom that is bound to the rest of the solid, a dot a dangling bond, and (g) one molecule or atom in the gas. A cation is written with every halogen that touches it, shared ones included, and without its other anions, so that isn't its valence.", "surface": "bare β-Si₃N₄(0001). The surface had already been through *Si + *N + HF(g) → *Si–F + *N–H. Each earlier step gave the lowest such product that a search found, whatever its barrier.", "molecules": ["HF, hydrogen fluoride"], "series": [{"series": "A molecule parts over two of the surface's atoms (the etchant: HF; the proton's relay: none; the earlier steps: 1 × HF on one anion; the atoms to which its halves are drawn: a cation and NH)", "what_changes": "the surface and its site", "here": "bare β-Si₃N₄(0001); Si and NH"}, {"series": "A molecule parts over two of the surface's atoms (the etchant: HX; the proton's relay: none; the surface: bare β-Si₃N₄(0001); the earlier steps: 1 × HX on one N; the atoms to which its halves are drawn: Si and NH)", "what_changes": "the halogen X", "here": "F"}], "method": {"slab": "The slab was cut from the bulk crystal, with five atomic planes. Its lowest layers are held at the bulk's places, and their cut bonds are capped with H. Its top was annealed with the learned potential PET-MAD-S 1.6, and r²SCAN+rVV10 then chose among several forms. For this record DFT relaxed all but the 60 held atoms of the slab's 125 (Si₄₅N₆₀H₁₉F), in a periodic cell of 13.16 by 13.16 Å at 120° (1.50 nm²) that is 22.5 Å high. The cell's sides and the held atoms' places were set beforehand, with our DFT code, another plane-wave PAW code.", "dft": "Plane-wave PAW DFT in VASP 6.6.1, with a cutoff of 500 eV, the Γ point alone, Gaussian smearing of 0.01 eV and a dipole correction. Each gas is one molecule in a box, at the same cutoff. The PAW datasets are VASP's F_GW_new, H_GW, N_GW_new and Si, whose projectors are applied in real space on slabs. Structures were converged on r²SCAN+rVV10's own forces, to 0.03 eV/Å unless a doubt says otherwise, by our optimiser, in which a learned potential only chooses the next point. Each energy is then a single point from a fresh start, with its total moment held at a whole number. Where a closed shell on a slab had orbitals that polarise easily, or a narrow gap, a start with opposed moments was tried too, and a triplet if that won, if the gap was narrow or, in r²SCAN+rVV10, if one atom had filled and empty levels close together. A molecule with a small gap was tried at other total moments. Other methods began from r²SCAN+rVV10's moments, and on a slab kept an open shell's total. The lowest state is given, and that search can miss a lower one. The values in HSE06-D3(BJ), rev-vdW-DF2 and RPBE are such single points on r²SCAN+rVV10's structures, and not those methods' own minima or saddles. RPBE has no dispersion term, so can put a state that dispersion binds, as it does a large adsorbed molecule, far too high. Short launches in RPBE start each run, seed its spins, and print the charges of r²SCAN+rVV10's orbitals, which they then hold still. Their energies and forces, of which VASP can warn, aren't used. HSE06's exact exchange is on VASP's coarser grid (PRECFOCK = Fast), which by an estimate puts about 1% of such cases off by 0.02 to 0.05 eV, or over 10% of a small value.", "search": "Paths were searched with the potential PET-MAD (PET-MAD-S 1.6, learned from r²SCAN without spin), with D3(BJ) added. From 4 choices of reacting atoms it relaxed 96 poses with the bonds half made, tried to climb from 6 of them to saddles, and drove the bonds from 10 other starts, and found 5 paths, repeats included. The choices were of these sorts: over two bonded atoms; over two atoms that aren't bonded. One of the lowest paths was then tried in DFT. A lower path, or another reaction altogether, may exist. Any barrier between the gas and the path's start wasn't searched for in DFT. Beside those counts, a second search from 24 new starts, with another learned potential, offered DFT no further path.", "zero_point_terms": "They are harmonic, from the vibrations of 10 atoms at and around the reacting bonds, with all the others held. DFT's are from central differences of 0.03 Å, which soften the turning of an X–H, so that a free H₂'s or HF's reads up to about 200i cm⁻¹. "}, "known_errors": ["This sort of step hasn't been checked against measurements. Where 17 saddles from the same search were set against experiments, mostly for small molecules on silicon and metals, r²SCAN+rVV10's energy from the gas was off by 0.38 eV on average (70% of their mean size), and too low in 16. These checks, and any counts of repeated searches, are from calculations in our DFT code, another code. The quickest 26 of 28 steps that were searched afresh in both codes had the same sort of outcome, though in one a search found only a part of the path. Their r²SCAN+rVV10 barriers and other energies differed by a mean 0.018 eV (under 2%), and by at most 0.05 eV but for two reaction energies (0.13 and 0.28 eV), whose searches probably found different products. The other 2 weren't compared.", "In a random 44 steps with a whole barrier, a harder search from another seed moved that by a mean 0.04 eV (3%), and lowered no highest saddle by over 0.05 eV, but in two it found only a barrier 0.3 or 0.5 eV (5 or 48%) higher. Of eight with a partial or stray path, it lowered one by 1.05 eV (75% of those barriers' mean). Of 11 with no barrier, it gave a saddle in one. ", "Energies are electronic ones, extrapolated to no smearing, with no zero-point, thermal or entropy terms and no spin–orbit coupling. They hold for this slab and coverage, and the slab's size wasn't varied for this case.", "A surface that earlier steps prepared may not be in its lowest form. "], "doubts": ["This is the cleaved face, whose threefold Si and twofold N atoms have states in the gap. The crystal's own narrow channels run straight through the slab, to its held back."], "reacting_bonds": {"mechanism_searched": "The molecule's F is drawn towards Si, but may end elsewhere. Its H goes to NH.", "site_and_mechanism": "over two atoms that aren't bonded", "bonds_to_form": ["N97–H127"], "bonds_to_break": ["F126–H127"], "pairs_that_the_search_drew_together": ["Si90–F126"]}, "outcome": "No barrier was found along this path. DFT followed it downhill to the reacted state. It starts 0.27 eV below the reactants apart, with the gas's nearest atom 2.6 Å from one of the surface's. The gas can also stay whole, as the adsorbed complex, and the barrier from that is unknown.", "values": [{"quantity": "barrier from the path's start to its end", "definition": "No saddle was found, in r²SCAN+rVV10. The other methods didn't test that.", "eV": {"r²SCAN+rVV10": 0.0}}, {"quantity": "adsorption energy", "definition": "The energy of the adsorbed complex less that of the reactants apart. It's negative where the gas binds, before it reacts. Only places near the reacting sites were searched.", "eV": {"r²SCAN+rVV10": -0.62, "HSE06-D3(BJ)": -0.53, "rev-vdW-DF2": -0.47, "RPBE": -0.11}, "agreement": "The slab's 3 methods with dispersion agree on the sign, and span 0.15 eV, or 24% of r²SCAN+rVV10's value. RPBE, without dispersion, has the same sign as r²SCAN+rVV10.", "zero_point_term_to_add_eV": {"r²SCAN+rVV10": 0.06}}, {"quantity": "reaction energy", "definition": "The energy of the path's end less that of the reactants apart. It's negative where the step releases energy. The product is the minimum in which this path ends, and may not be the lowest.", "eV": {"r²SCAN+rVV10": -2.77, "HSE06-D3(BJ)": -2.65, "rev-vdW-DF2": -2.51, "RPBE": -2.1}, "agreement": "The slab's 3 methods with dispersion agree on the sign, and span 0.26 eV, or 9% of r²SCAN+rVV10's value. RPBE, without dispersion, has the same sign as r²SCAN+rVV10.", "zero_point_term_to_add_eV": {"r²SCAN+rVV10": 0.18}}], "notes": ["A separate search over sites and conformers found no product of this equation alone that lies more than 0.05 eV below this path's."], "states": {"about": "All of these are r²SCAN+rVV10's, unless a key names another method. An atom's number is its place in the cell, and a bonded neighbour is any atom within about 1.3 times the sum of the covalent radii, which at a saddle can be a mere contact. Energies count from the surface before the step, with any arriving gas far away. Stiff vibrations are the harmonic ones above 1300 cm⁻¹, of the atoms around the reacting bonds alone. A slab's gap and edges are those of the whole thin slab at its k-points, surface states and underside included, so they aren't the material's own. Where a molecule has no bound empty level, its LUMO is a state of its box. The dipole is the whole cell's, and is positive where its positive end is on top. Bader's charges are from VASP's smooth valence density, in basins that critic2 found, and in tests lay up to 0.23 e from those of our DFT code (about 6% of Si's, and 10% of H's). ", "in_order": [{"state": "the surface before the step", "is": "a minimum", "stiff_vibrations_per_cm": [3496], "bonded_neighbours_Å": {"Si90": "N102 1.60, N84 1.70, N96 1.74", "N97": "H125 1.02, Si86 1.70, Si70 1.72"}, "bader_charges_e": {"Si90": 2.9, "N97": -2.0}, "gap_eV": {"r²SCAN+rVV10": 2.8, "HSE06-D3(BJ)": 3.7}, "band_edges_from_the_vacuum_eV": {"r²SCAN+rVV10": {"highest_filled": -6.19, "lowest_empty": -3.39}, "HSE06-D3(BJ)": {"highest_filled": -6.75, "lowest_empty": -3.05}}, "dipole_e_Å": -1.14}, {"state": "the arriving gas", "is": "a molecule of HF", "lengths_Å": {"F126–H127": 0.92}, "stiff_vibrations_per_cm": [4055], "bonded_neighbours_Å": {"F126": "H127 0.92", "H127": "F126 0.92"}, "bader_charges_e": {"F126": -0.77, "H127": 0.77}, "homo_lumo_gap_eV": {"r²SCAN+rVV10": 9.72, "HSE06-D3(BJ)": 10.73}}, {"state": "the adsorbed complex", "is": "a minimum off the path, the lowest that was found with the gas whole, which may lie at another site", "energy_eV": -0.62, "lengths_Å": {"F126–H127": 0.94, "F126–Si92": 1.97, "H127–Si92": 2.34}, "stiff_vibrations_per_cm": [3509, 3695], "bonded_neighbours_Å": {"Si92": "N105 1.60, N77 1.70, N95 1.74, F126 1.97", "F126": "H127 0.94, Si92 1.97", "H127": "F126 0.94"}, "bader_charges_e": {"Si92": 3.03, "F126": -0.8, "H127": 0.78, "sum over the atoms from the gas": -0.01}, "gap_eV": {"r²SCAN+rVV10": 2.76, "HSE06-D3(BJ)": 3.66}, "dipole_e_Å": -0.73, "other_bonds_since_the_reactants": "Si92–F126 formed"}, {"state": "the path's start", "is": "no minimum, but the point from which DFT's free relaxation began, as the potential's search placed it", "energy_eV": -0.27, "lengths_Å": {"N97–H127": 3.28, "F126–H127": 0.92, "Si90–F126": 3.53}}, {"state": "the path's end", "is": "a minimum", "energy_eV": -2.77, "lengths_Å": {"N97–H127": 1.03, "F126–H127": 1.81, "Si90–F126": 1.61}, "stiff_vibrations_per_cm": [1572, 3251, 3399], "bonded_neighbours_Å": {"Si90": "F126 1.61, N102 1.62, N84 1.78, N96 1.79", "N97": "H125 1.02, H127 1.03, Si86 1.83, Si70 1.87", "F126": "Si90 1.61", "H127": "N97 1.03"}, "bader_charges_e": {"Si90": 3.11, "N97": -1.77, "F126": -0.86, "H127": 0.53, "sum over the atoms from the gas": -0.32}, "gap_eV": {"r²SCAN+rVV10": 2.56, "HSE06-D3(BJ)": 3.46}, "dipole_e_Å": -1.19}]}, "structures": {"about": "Positions in Å of the reacting groups and the atoms that hold them, with the vacuum along +z. The minima and saddles are r²SCAN+rVV10's. The slab is periodic in its plane, so two bonded atoms may be printed a cell apart.", "the path's start": "Si70 -1.19 10.02 11.57; N84 -2.25 8.63 11.55; Si86 1.47 9.79 13.06; Si90 -2.71 7.56 12.80; N96 -4.39 7.59 13.26; N97 -0.22 9.97 12.99; N102 -1.92 6.20 13.04; H125 -0.69 10.32 13.81; F126 -1.44 8.81 15.84; H127 -0.66 8.31 15.78", "the path's end": "Si70 -1.24 10.01 11.51; N84 -2.20 8.61 11.58; Si86 1.64 9.82 13.04; Si90 -2.60 7.67 13.04; N96 -4.38 7.60 13.24; N97 -0.19 10.01 13.04; N102 -1.91 6.21 13.01; H125 -0.50 10.82 13.59; F126 -2.12 8.61 14.26; H127 -0.55 9.22 13.61"}, "run_times": ["search for the lowest product with the learned potential PET-MAD and D3(BJ), 2 runs (125 to 127 atoms): 427 to 563 s each on 16 vCPUs (AMD EPYC).", "r²SCAN+rVV10 relaxation in VASP, with the learned potential PET-MAD choosing the steps, 2 runs (123 to 125 atoms): 501 to 736 s each on 16 vCPUs (AMD EPYC, Intel Xeon).", "r²SCAN+rVV10 single point in VASP, after a rough start in RPBE, 8 runs (123 to 127 atoms): 252 to 293 s each on 32 vCPUs (AMD EPYC, Intel Xeon).", "r²SCAN+rVV10 relaxation of a molecule in VASP, with the learned potential PET-MAD choosing the steps (2 atoms): 112 s on 8 vCPUs (AMD EPYC).", "r²SCAN+rVV10 single point of a molecule in VASP, after a rough start in RPBE (2 atoms): 94 s on 8 vCPUs (AMD EPYC).", "relaxations with the learned potential PET-MAD and D3(BJ) (125 atoms): 365 s on 8 vCPUs (AMD EPYC).", "search for the step's paths with the learned potential PET-MAD and D3(BJ) (127 atoms): 2,575 s on 16 vCPUs (AMD EPYC).", "starts for a second search with the learned potential PET-MAD and D3(BJ) (127 atoms): 392 s on 8 vCPUs (AMD EPYC).", "searches for saddles and their ends with a learned potential, and not DFT (127 atoms): 108 s on one shared H100.", "r²SCAN+rVV10 relaxation in VASP, with the learned potential PET-MAD choosing the steps, 4 runs (125 to 127 atoms): 300 to 1,493 s each on 32 vCPUs (AMD EPYC).", "r²SCAN+rVV10 search for saddles and their ends in VASP, with the learned potential PET-MAD choosing the steps (127 atoms): 2,117 s on 32 vCPUs (AMD EPYC).", "rev-vdW-DF2 single point of a molecule in VASP, after a rough start in RPBE (2 atoms): 34 s on 8 vCPUs (AMD EPYC).", "RPBE single point of a molecule in VASP, after a rough start in RPBE (2 atoms): 20 s on 8 vCPUs (AMD EPYC).", "HSE06-D3(BJ) single point of a molecule in VASP, after a rough start in RPBE (2 atoms): 30 s on 8 vCPUs (AMD EPYC).", "rev-vdW-DF2 single point in VASP, after a rough start in RPBE, 3 runs (125 to 127 atoms): 167 to 216 s each on 16 vCPUs (AMD EPYC, Intel Xeon).", "RPBE single point in VASP, after a rough start in RPBE, 3 runs (125 to 127 atoms): 149 to 151 s each on 16 vCPUs (AMD EPYC, Intel Xeon).", "HSE06-D3(BJ) single point in VASP, after a rough start in RPBE, 3 runs (125 to 127 atoms): 439 to 589 s each on 32 vCPUs (AMD EPYC).", "r²SCAN+rVV10 force constants by finite differences in VASP, 3 runs (125 to 127 atoms): 3,195 to 5,373 s each on 32 vCPUs (AMD EPYC).", "r²SCAN+rVV10 force constants by finite differences in VASP (2 atoms): 263 s on 8 vCPUs (AMD EPYC)."]}